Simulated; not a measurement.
{"step": "CH3CH(CH3)OH* → CH3CH(CH2)OH* + H*", "covered_by": "CH2CHCHCH2*, 2 in the cell, or 2.0 a nm²", "face": "Ru(0001)", "about": "Part of a network of reactions for the thermal atomic layer deposition of Ru on itself. The slab was cut from the crystal at rev-vdW-DF2's lattice (a = 2.711, c = 4.276 Å), and is 6.4 Å thick, with its lowest 50% of atoms held. In rev-vdW-DF2's tests of this slab with Cl, CO and an adatom, a finer k-mesh than the energies' moved an energy of adsorption by up to 0.01 eV (0.5%), a wider cell (where the site was the same) by 0.01 eV (0.6%), and more held layers by 0.07 eV (3.3%), where the percentages are of those energies' mean size.", "method": "Plane-wave PAW DFT in our DFT code. rev-vdW-DF2 made the structures and vibrations, from starts that learned potentials proposed, and r²SCAN+rVV10, optB88-vdW and RPBE are single points on those structures. optB88-vdW is close kin to rev-vdW-DF2, so their agreement shows little. RPBE has no dispersion, so it binds large fragments too weakly, to the slab and to each other. A star marks what is adsorbed. Energies are electronic, with no zero-point energy unless they say so. PET-MAD ran with D3 dispersion. The slab is Ru64, with its lowest 32 atoms held, in a cell of 1.02 nm² by 25 Å, with a dipole correction. Its k-mesh is 2×2 shifted for structures and 3×3 shifted for energies, which are extrapolated from a Gaussian smearing of 0.2 eV. Each energy had a search for lower electronic states. rev-vdW-DF2's also tested for a magnet, and the other methods have spin only where it found one. In a bond or a structure the slab's atoms are marked (s) and the layer's (l), and z is from the slab's highest atom under the layer alone. Atoms count as bonded within 1.22 times the sum of their covalent radii plus 0.1 Å, and hollows of different stacking aren't told apart. Wavenumbers are with the slab held still, so by the reduced mass the stretch of a bond to one of its atoms is too low, by up to about half where that atom is much the lighter. The layer is held still too, so the stretch of a heavy atom's bond to one of its light atoms can be several times too low. The layer's copies are spectators, and whatever the equation names is added to them. Every structure has that same count, which stay whole on the slab but are arranged anew, and its energy is taken against the layer alone, as its own search arranged it, which needn't be the lowest way. What is added can squeeze the spectators into the rest of a small cell, which can cost more than on a wide face at this coverage. Only a metal atom that is added, bare or in a complex, may bond to spectators, and not if one of its ligands is their like. Any other bond to one counts as another species, and so as another step. Whether such a layer would form, or last at a process's temperature, isn't tested here. Each reactant and product is at its lowest found, in a cell of its own with the whole layer.", "the_layer_alone_in_rev-vdW-DF2": {"copies_by_their_bonds": {"C to 1 Ru (×2); C to 2 Ru; C to 3 Ru": 2}}, "search": "The learned potential PET-MAD began 18 scans and 40 guesses with the bonds half made, tried tops in 112 further arrangements of the spectators, and refined the lowest. DFT tried 3 of its lowest paths, and a lower one may exist. Moves between sites, of the spectators too, are taken to be faster than the step.", "known_errors": ["Against 15 barriers of small molecules on Ru, Rh, Ir and NiAl, derived from measurements (three are those of functionals that match molecular beams, one of them RPBE), the mean absolute error was 0.41 eV (46% of the mean size) in rev-vdW-DF2, 0.50 (55%) in r²SCAN+rVV10, 0.35 (39%) in optB88-vdW and 0.16 (18%) in RPBE. On average rev-vdW-DF2 put the 7 from the gas 0.56 eV (77%) too low, the 5 splittings on the surface 0.29 eV (31%) too low and the 3 recombinations 0.28 eV (22%) too high. In rev-vdW-DF2, 29 differences between them of over 0.2 eV (0.87 on average) were 58% off, and 86% had the right sign. So rev-vdW-DF2 missed our pass mark (0.2 eV and 25%, with differences under 50% off and 85% right in sign). RPBE met it. Trends between faces are barely tested. No measured case had a halogen, a precursor or a large ligand, or was on Mo or a silicide.", "That check is of clean faces. Among spectators only two values were checked, water's binding among O on Ru and CO's barrier to burning among O on Rh (with 0.44 of a layer, against the measured 0.5), and the mean absolute error was 0.18 eV (20% of the mean size) in rev-vdW-DF2, 0.33 (37%) in r²SCAN+rVV10, 0.18 (21%) in optB88-vdW and 0.27 (30%) in RPBE. These are too few for a pass.", "A lower arrangement may exist. A fragment that is no step's reactant has seldom had such a start.", "Of 161 random states and tops on covered faces, a search twice as long from another seed found one lower by over 0.1 eV for 29 (18%), by 1.12 eV at most, and only a higher one for 25. It found one for 1 of the 2 that had none.", "In 14 random cases with no spin in the narrower cells, VASP's r²SCAN+rVV10 gave the saddles' heights over their two ends within 0.008 eV of this program's on average (1.0% of their mean size), and 0.04 eV at worst."], "outcome": "The top is a saddle that was converged on DFT's forces, with a negative curvature along its mode. DFT relaxations from its two sides gave the structures before and after it. Those could stop at 0.05 eV/Å, so either may be a shelf and no true minimum.", "top_above_the_reactants_eV": {"covered": {"rev-vdW-DF2": 0.81, "r²SCAN+rVV10": 0.78, "optB88-vdW": 0.89, "RPBE": 1.06, "range": "0.28 eV, 32% of their mean size (0.11 eV without RPBE)"}, "clean": {"rev-vdW-DF2": 0.6, "r²SCAN+rVV10": 0.57, "optB88-vdW": 0.71, "RPBE": 0.86}}, "top_above_the_free_molecule_eV": {"covered": {"rev-vdW-DF2": 0.09, "r²SCAN+rVV10": -0.05, "optB88-vdW": 0.05, "RPBE": 1.33, "range": "1.38 eV, 363% of their mean size (0.14 eV without RPBE)", "signs": "differ"}, "clean": {"rev-vdW-DF2": -0.31, "r²SCAN+rVV10": -0.54, "optB88-vdW": -0.25, "RPBE": 0.84}}, "rise_of_the_top_from_the_clean_face_eV": {"rev-vdW-DF2": 0.41, "r²SCAN+rVV10": 0.48, "optB88-vdW": 0.31, "RPBE": 0.48, "range": "0.17 eV, 40% of their mean size (0.17 eV without RPBE)", "signs": "agree"}, "rates": {"about": "By transition-state theory, at kT/h over the highest in free energy of the top and the two sides, with no tunnelling, diffusion or count of equivalent paths. Where two fragments meet, a constant is per site, and is to be multiplied by both coverages. The adsorbate's atoms vibrate harmonically on a rigid slab, with imaginary modes and those under 50 cm⁻¹ raised to that, which understates the entropy of what is loosely bound. They leave out the layer's own vibrations and the entropy of its arrangements. The products apart have no energy here, so no rise to them is counted.", "°C": [200, 300, 400], "forward": {"rev-vdW-DF2_zero_point_change_to_the_top_eV": -0.16, "rev-vdW-DF2_prefactor_over_the_top_at_300_°C_per_s": "1.5e+12", "log10_rate_constant_per_s": {"rev-vdW-DF2": [5.2, 6.5, 7.4], "r²SCAN+rVV10": [5.5, 6.7, 7.6], "optB88-vdW": [4.3, 5.7, 6.7], "RPBE": [2.5, 4.2, 5.5], "range": [3.0, 2.5, 2.1], "range_without_RPBE": [1.2, 1.0, 0.9]}}, "from_the_gas": {"about": "Of an ideal gas that is trapped at every collision, and then either leaves or takes this step, on 15 sites a nm². It assumes a free way to where the path begins, which may be a ready hole in the layer, so the real chance may be orders of magnitude lower.", "collisions_per_site_and_s_at_10_Pa": [10000.0, 9500.0, 8700.0], "log10_chance_per_collision_if_the_way_in_is_free": {"rev-vdW-DF2": [-4.5, -4.4, -4.3], "r²SCAN+rVV10": [-2.9, -3.1, -3.2], "optB88-vdW": [-4.0, -4.0, -4.0], "RPBE": [-17.6, -15.2, -13.5], "range": [14.7, 12.1, 10.3], "range_without_RPBE": [1.6, 1.3, 1.1]}}}, "in_rev-vdW-DF2": {"apart": {"CH3CH(CH3)OH*": "O to 1 Ru", "H*": "H to 3 Ru"}, "along_the_path": {"before": {"eV_against_the_top_on_the_structures_mesh": -0.71, "parting_C7–H8_Å": 1.1, "bonded": "O to 1 Ru"}, "top": {"eV_against_the_top_on_the_structures_mesh": 0.0, "parting_C7–H8_Å": 1.49, "bonded": "C to 1 Ru; H to 1 Ru; O to 1 Ru"}, "after": {"eV_against_the_top_on_the_structures_mesh": -0.6, "parting_C7–H8_Å": 2.36, "bonded": "C to 1 Ru; H to 3 Ru; O to 1 Ru"}}, "at_the_top": {"bonds_to_the_slab_Å": {"C7–Ru(s)": [2.33], "H8–Ru(s)": [1.71], "O11–Ru(s)": [2.28]}, "own_bonds_Å": {"C1–C5": 1.52, "C5–C7": 1.51, "C5–O11": 1.46}, "bader_charge_e": -0.19, "bader_charges_e": {"C1": 0.02, "C5": 0.44, "C7": -0.15, "O11": -1.05}, "work_function_eV": {"the_layer_alone": 3.98, "with_it": 3.46}, "wavenumbers_cm-1": "953i 50 91 138 153 183 227 260 378 424 449 502 560 707 810 901 956 1025 1053 1102 1134 1215 1288 1329 1353 1381 1434 1437 1716 2743 2929 2932 2979 2999 3015 3458", "to_the_nearest_spectators_Å": ["H10–H(l) 2.27", "H6–H(l) 2.32"], "structure_Å": "C1 0.00 0.00 4.33; H2 -0.11 -1.00 4.78; H3 -0.88 0.60 4.61; H4 0.89 0.48 4.75; C5 0.12 -0.13 2.82; H6 -0.80 -0.61 2.40; C7 1.33 -0.91 2.35; H8 0.85 -1.88 1.33; H9 1.46 -1.79 2.99; H10 2.25 -0.31 2.45; O11 0.21 1.21 2.24; H12 -0.65 1.68 2.35; Ru(s) 1.50 -1.00 0.03; Ru(s) 0.14 1.34 -0.04; H(l) 3.01 1.78 1.99; H(l) -3.07 -0.18 2.62"}}, "notes": ["In RPBE the reactant lies above the free molecule at this structure, so barriers and rates from that state mean little there."], "doubts": ["The barrier to getting through the layer from the gas has no estimate here, and may be what limits this step."], "run_times": ["a search for a fragment's layers with the learned potential PET-MAD (124 atoms): 1,649 s on 16 vCPUs (AMD EPYC).", "anneals by molecular dynamics, and relaxations with a learned potential, and not DFT (84 atoms): 85 s on one shared H100.", "relaxations with a learned potential, and not DFT (84 atoms): 1 s on one shared H100.", "rev-vdW-DF2 relaxation of a slab in our DFT code, 4 runs (84 atoms): 66 to 121 s each on 16 vCPUs (AMD EPYC).", "rev-vdW-DF2 single point on a slab in our DFT code, with a search for lower electronic states, 3 runs (84 to 96 atoms): 29 to 456 s each on 16 vCPUs (AMD EPYC, Intel Xeon).", "a search for a fragment's poses with the learned potential PET-MAD (76 atoms): 499 s on 16 vCPUs (AMD EPYC).", "a search for a step's saddles with the learned potential PET-MAD, 2 runs (76 to 96 atoms): 491 to 990 s each on 16 vCPUs (AMD EPYC, Intel Xeon).", "a search for a fragment's poses among spectators with the learned potential PET-MAD (96 atoms): 352 s on 16 vCPUs (AMD EPYC).", "rev-vdW-DF2 search for a saddle and its ends in our DFT code, with the learned potential PET-MAD choosing the steps (96 atoms): 3,248 s on 16 vCPUs (Intel Xeon).", "r²SCAN+rVV10 single point on a slab in our DFT code, with a search for lower electronic states, 2 runs (84 to 96 atoms): 136 to 146 s each on 16 vCPUs (AMD EPYC).", "optB88-vdW single point on a slab in our DFT code, with a search for lower electronic states, 2 runs (84 to 96 atoms): 49 to 115 s each on 16 vCPUs (AMD EPYC, Intel Xeon).", "RPBE single point on a slab in our DFT code, with a search for lower electronic states, 2 runs (84 to 96 atoms): 37 to 51 s each on 16 vCPUs (AMD EPYC).", "rev-vdW-DF2 force constants of an adsorbate by finite differences in our DFT code, 2 runs (96 atoms): 497 to 1,980 s each on 16 vCPUs (AMD EPYC, Intel Xeon)."]}